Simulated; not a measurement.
{"step": "W(CH3)3(CH)* → W(CH3)3* + CH*", "face": "W(110)", "about": "Part of a network of reactions for the thermal atomic layer deposition of W on itself. The slab was cut from the crystal at rev-vdW-DF2's lattice (a = 3.172 Å), and is 6.7 Å thick, with its lowest 50% of atoms held. In rev-vdW-DF2's tests of this slab with Cl, CO and an adatom, a finer k-mesh than the energies' moved an energy of adsorption by up to 0.04 eV (2.1%), a wider cell (where the site was the same) by 0.010 eV (0.5%), and more held layers by 0.02 eV (0.8%), where the percentages are of those energies' mean size.", "method": "Plane-wave PAW DFT in our DFT code. rev-vdW-DF2 made the structures and vibrations, from starts that learned potentials proposed, and r²SCAN+rVV10, optB88-vdW and RPBE are single points on those structures. optB88-vdW is close kin to rev-vdW-DF2, so their agreement shows little, and RPBE has no dispersion, so it binds large fragments too weakly. A star marks what is adsorbed. Each fragment is alone in its cell on a clean face, where a film that grows is crowded and rough. Energies are electronic, with no zero-point energy unless they say so. The slab is W64, with its lowest 32 atoms held, in a cell of 1.14 nm² by 25 Å, with a dipole correction. Its k-mesh is 3×3 for structures and 3×3 for energies, which are extrapolated from a Gaussian smearing of 0.2 eV. Each energy had a search for lower electronic states. rev-vdW-DF2's also tested for a magnet, and the other methods have spin only where it found one. Wavenumbers are with the slab held still, so by the reduced mass the stretch of a bond to one of its atoms is too low, by up to about half where that atom is much the lighter. Reactants and products are each at their lowest found, and apart, from runs that aren't among those timed here. Atoms count as bonded within 1.22 times the sum of their covalent radii plus 0.1 Å, and hollows of different stacking aren't told apart.", "search": "The learned potential PET-MAD began 18 scans and 40 guesses with the bonds half made, and refined the lowest, which it also tried at 24 other places. Another learned potential climbed from 32 copies of the lowest tops. DFT tried 3 of the lowest paths, and a lower one may exist. Moves between sites and conformers are taken to be faster than the step. One calculator jumped between all these structures, which is the likely cause of any warning on its trajectory's energy.", "known_errors": ["Against 15 barriers of small molecules on Ru, Rh, Ir and NiAl, derived from measurements (three are those of functionals that match molecular beams, one of them RPBE), the mean absolute error was 0.41 eV (46% of the mean size) in rev-vdW-DF2, 0.50 (55%) in r²SCAN+rVV10, 0.35 (39%) in optB88-vdW and 0.16 (18%) in RPBE. On average rev-vdW-DF2 put the 7 from the gas 0.56 eV (77%) too low, the 5 splittings on the surface 0.29 eV (31%) too low and the 3 recombinations 0.28 eV (22%) too high. In rev-vdW-DF2, 29 differences between them of over 0.2 eV (0.87 on average) were 58% off, and 86% had the right sign. So rev-vdW-DF2 missed our pass mark (0.2 eV and 25%, with differences under 50% off and 85% right in sign). RPBE met it. Trends between faces are barely tested. No measured case had a halogen, a precursor or a large ligand, or was on Mo or a silicide.", "In all 26 whole reactions that were checked against tabulated enthalpies (of metal halides, carbonyls and RuO₄), all four methods put the way from the gaseous precursor to the film too far uphill, by a mean 1.6 to 1.9 eV a molecule (47% to 57% of the mean size). Their spread doesn't show this error, and how it's shared among the steps is unknown.", "A random 162 steps were searched again on PET-MAD alone, about three times as hard and from another seed. In rev-vdW-DF2 its top was over 0.1 eV lower (about 14% of a typical barrier) in 24, and that much higher in 11. Only 10 of the lower ones were converged saddles that lead to the products, and those were at most 0.5 eV lower.", "As a test of the program alone, VASP made r²SCAN+rVV10 single points on the same structures for 1099 steps of smaller fragments without spin. Its barriers differed from our DFT code's by a mean 0.004 eV (0.6% of their mean size), and by at most 0.03."], "outcome": "The top is a saddle that was converged on DFT's forces, with a negative curvature along its mode. DFT relaxations from its two sides gave the structures before and after it. Those could stop at 0.05 eV/Å, so either may be a shelf and no true minimum.", "top_above_the_reactants_eV": {"rev-vdW-DF2": 0.54, "r²SCAN+rVV10": 0.58, "optB88-vdW": 0.54, "RPBE": 0.7, "range": "0.16 eV, 27% of their mean size (0.04 eV without RPBE)"}, "reaction_energy_eV": {"rev-vdW-DF2": -0.28, "r²SCAN+rVV10": -0.32, "optB88-vdW": -0.32, "RPBE": -0.36, "range": "0.08 eV, 25% of their mean size (0.04 eV without RPBE)", "signs": "agree"}, "rates": {"about": "By transition-state theory, at kT/h over the highest in free energy of the top and the two sides, with no tunnelling, diffusion or count of equivalent paths. Where two fragments meet, a constant is per site, and is to be multiplied by both coverages. The adsorbate's atoms vibrate harmonically on a rigid slab, with imaginary modes and those under 50 cm⁻¹ raised to that, which understates the entropy of what is loosely bound.", "°C": [200, 300, 400], "forward": {"rev-vdW-DF2_zero_point_change_to_the_top_eV": 0.02, "rev-vdW-DF2_prefactor_over_the_top_at_300_°C_per_s": "1.9e+12", "log10_rate_constant_per_s": {"rev-vdW-DF2": [6.4, 7.4, 8.1], "r²SCAN+rVV10": [5.9, 7.1, 7.8], "optB88-vdW": [6.3, 7.4, 8.1], "RPBE": [4.6, 6.0, 6.9], "range": [1.8, 1.4, 1.2], "range_without_RPBE": [0.5, 0.3, 0.3]}}, "backward": {"rev-vdW-DF2_zero_point_change_to_the_top_eV": -0.01, "rev-vdW-DF2_prefactor_over_the_top_at_300_°C_per_s": "1.2e+12", "log10_rate_constant_per_s": {"rev-vdW-DF2": [3.5, 5.0, 6.1], "r²SCAN+rVV10": [2.7, 4.3, 5.5], "optB88-vdW": [3.1, 4.6, 5.7], "RPBE": [0.9, 2.8, 4.2], "range": [2.6, 2.2, 1.9], "range_without_RPBE": [0.8, 0.7, 0.6]}}}, "in_rev-vdW-DF2": {"apart": {"W(CH3)3(CH)*": "W to 4 W; C to 1 W (×2); H to 1 W (×2); C to 3 W", "W(CH3)3*": "W to 4 W; C to 1 W (×2); H to 1 W (×2)", "CH*": "C to 4 W"}, "along_the_path": {"before": {"eV_against_the_top_on_the_structures_mesh": -0.11, "parting_W1–C14_Å": 2.2, "bonded": "W to 4 W; C to 1 W; C to 2 W; H to 1 W; C to 3 W"}, "top": {"eV_against_the_top_on_the_structures_mesh": 0.0, "parting_W1–C14_Å": 2.8, "bonded": "W to 4 W; C to 1 W; H to 1 W (×2); C to 2 W; C to 3 W"}, "after": {"eV_against_the_top_on_the_structures_mesh": -0.13, "parting_W1–C14_Å": 3.62, "bonded": "W to 3 W; C to 1 W; H to 1 W (×2); C to 2 W; C to 4 W"}}, "at_the_top": {"bonds_to_the_slab_Å": {"W1–W(s)": [2.57, 2.61, 2.67, 3.38], "C2–W(s)": [2.49], "H5–W(s)": [2.15], "C6–W(s)": [2.33, 2.43], "H7–W(s)": [2.04], "C14–W(s)": [2.08, 2.18, 2.3]}, "own_bonds_Å": {"W1–C2": 2.17, "C2–H5": 1.15, "W1–C6": 2.46, "C6–H7": 1.16, "W1–H8": 2.04, "C6–H8": 1.14, "W1–C10": 2.16}, "bader_charge_e": -1.55, "bader_charges_e": {"W1": 0.86, "C2": -0.49, "C6": -0.5, "C10": -0.39, "C14": -1.08}, "work_function_eV": {"clean": 5.02, "with_it": 4.31}, "d_band_centre_of_the_bonded_atoms_when_clean_eV": 0.0, "largest_move_of_a_slab_atom_Å": 0.14, "wavenumbers_cm-1": "40i 78 91 114 158 165 181 234 254 269 316 343 364 408 412 434 473 560 565 599 612 650 662 682 716 839 1154 1235 1242 1260 1344 1354 1371 1400 1460 2379 2381 2543 2812 2904 2951 2961 2970 2972 3018", "structure_Å": "W1 0.00 0.00 2.05; C2 0.37 2.07 2.58; H3 -0.54 2.43 3.09; H4 1.23 2.09 3.28; H5 0.62 2.96 1.89; C6 -0.99 -2.25 1.99; H7 -0.54 -3.32 2.04; H8 -0.29 -1.87 2.80; H9 -1.97 -2.38 2.47; C10 1.43 -0.62 3.54; H11 2.33 0.02 3.52; H12 1.75 -1.66 3.61; H13 0.87 -0.36 4.48; C14 -2.70 0.24 1.37; H15 -2.97 0.18 2.44; W(s) -2.10 1.73 0.04; W(s) -1.28 -0.98 0.05; W(s) 0.64 1.74 0.13; W(s) 1.54 -0.82 0.11; W(s) -0.26 -3.49 0.02; W(s) -3.99 -0.91 0.04"}}, "run_times": ["a search for a fragment's poses with the learned potential PET-MAD (79 atoms): 1,178 s on 16 vCPUs (Intel Xeon).", "a search for a step's saddles with the learned potential PET-MAD (79 atoms): 1,283 s on 16 vCPUs (Intel Xeon).", "rev-vdW-DF2 search for a saddle and its ends in our DFT code, with the learned potential PET-MAD choosing the steps, 2 runs (79 atoms): 978 to 3,350 s each on 16 vCPUs (AMD EPYC).", "rev-vdW-DF2 relaxation of a slab in our DFT code (64 atoms): 78 s on 16 vCPUs (Intel Xeon).", "rev-vdW-DF2 single point on a slab in our DFT code, with a search for lower electronic states, 3 runs (64 to 79 atoms): 122 to 598 s each on 16 vCPUs (AMD EPYC, Intel Xeon).", "r²SCAN+rVV10 single point on a slab in our DFT code, with a search for lower electronic states, 2 runs (64 to 79 atoms): 151 to 331 s each on 16 vCPUs (AMD EPYC, Intel Xeon).", "optB88-vdW single point on a slab in our DFT code, with a search for lower electronic states, 2 runs (64 to 79 atoms): 45 to 60 s each on 16 vCPUs (AMD EPYC).", "RPBE single point on a slab in our DFT code, with a search for lower electronic states, 2 runs (64 to 79 atoms): 29 to 112 s each on 16 vCPUs (AMD EPYC).", "searches for saddles and their ends with a learned potential, and not DFT (79 atoms): 17 s on one shared H100.", "rev-vdW-DF2 force constants of an adsorbate by finite differences in our DFT code, 3 runs (79 atoms): 952 to 2,573 s each on 16 vCPUs (AMD EPYC, Intel Xeon)."]}